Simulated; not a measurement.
{"formula": "C14H21NO", "space_group": "P2_1", "property": "band gap under pressure", "method": {"name": "r²SCAN+rVV10, from cells of slightly less and more volume with the shape and atoms relaxed, at 0 K", "program": "dft", "known_error": "In our tests of r²SCAN on nine mostly stiff crystals without moments, the gap's dE/d ln V was on average 1.0 eV from the measured one and its dE/dP 7 meV per GPa, though a soft crystal's error per GPa can be many times that."}, "notes": ["Its molecules, chains or layers are only weakly bound to one another, so the modulus, and any slope per GPa, is rough.", "The remaining notes are on the crystal's structure and ground state.", "In a crystal of molecules, the gap in r²SCAN+rVV10 was typically 35 to 45% narrower than by G₀W₀ in our tests."], "caution": "Some of these results are doubtful; see the notes after them.", "structure": {"cell": {"a": 9.144, "b": 6.676, "c": 9.614, "beta": 101.36}, "sites": [["C", "2a", 0.0004, 0, 0.3866], ["C", "2a", 0.0402, 0.2877, 0.2305], ["C", "2a", 0.073, 0.6762, 0.7009], ["C", "2a", 0.0734, 0.8578, 0.2967], ["C", "2a", 0.1142, 0.1474, 0.1397], ["C", "2a", 0.1879, 0.9686, 0.2264], ["C", "2a", 0.2554, 0.8255, 0.1387], ["C", "2a", 0.3089, 0.1387, 0.7703], ["C", "2a", 0.3811, 0.7218, 0.1841], ["C", "2a", 0.3774, 0.2889, 0.6785], ["C", "2a", 0.4228, 0.9708, 0.8185], ["C", "2a", 0.4392, 0.5691, 0.097], ["C", "2a", 0.4668, 0.8762, 0.6864], ["C", "2a", 0.4645, 0.5409, 0.3945], ["H", "2a", 0.0124, 0.2916, 0.7866], ["H", "2a", 0.0127, 0.9134, 0.8333], ["H", "2a", 0.0294, 0.0905, 0.0514], ["H", "2a", 0.081, 0.4189, 0.5652], ["H", "2a", 0.0859, 0.0566, 0.4746], ["H", "2a", 0.1223, 0.7775, 0.6337], ["H", "2a", 0.1265, 0.3535, 0.3138], ["H", "2a", 0.129, 0.734, 0.3609], ["H", "2a", 0.1643, 0.6217, 0.7839], ["H", "2a", 0.1968, 0.2284, 0.0927], ["H", "2a", 0.1957, 0.7958, 0.031], ["H", "2a", 0.2063, 0.0725, 0.7104], ["H", "2a", 0.2763, 0.0226, 0.3125], ["H", "2a", 0.2817, 0.2147, 0.8625], ["H", "2a", 0.3162, 0.2875, 0.5686], ["H", "2a", 0.3485, 0.5069, 0.3984], ["H", "2a", 0.3674, 0.8115, 0.6193], ["H", "2a", 0.3746, 0.4406, 0.7197], ["H", "2a", 0.3809, 0.8584, 0.8828], ["H", "2a", 0.4551, 0.2529, 0.2817], ["H", "2a", 0.4747, 0.0527, 0.4962], ["O", "2a", 0.3823, 0.5258, 0.9747], ["N", "2a", 0.4664, 0.7386, 0.3262]], "relaxed_in": "r²SCAN+rVV10", "starting_structure": "a measured one from the Crystallography Open Database"}, "values": {"gap_slope_with_pressure_meV_per_GPa": -22.1, "gap_slope_with_log_volume_eV": 0.26, "least_direct_gap_slope_with_log_volume_eV": 0.33, "hydrostatic_bulk_modulus_GPa": 11.8}, "ground_state": {"method": "r²SCAN+rVV10", "program": "dft", "energy_above_hull_meV_per_atom": 133, "band_gap_eV": 2.61, "magnetic_order": "none"}, "notes_on_the_results": {"notes": ["With 2% less and more volume (steps of 0.02 in ln V), and the shape and atoms relaxed, the pressure changes by +0.26 and −0.21 GPa, which is a bulk modulus of 11.8 GPa. Each 1% of volume changes a by 0.25%, b by 0.38% and c by 0.33%, and the angles too.", "The r²SCAN+rVV10 gap changes by −5 meV when squeezed and by +5 meV when stretched, so dE/d ln V is 0.26 eV and dE/dP is −22.1 meV per GPa.", "The least direct gap changes by −7 meV when squeezed and by +6 meV when stretched, so its dE/d ln V is 0.33 eV and its dE/dP is −27.9 meV per GPa.", "A slope of under 1 eV in the volume is within the method's error, so even its sign is unsure.", "The remaining notes are on the crystal's structure and ground state.", "Its volume ends 5% smaller than in the measured structure from which it began. The calculation leaves out thermal and zero-point expansion."]}, "run_times": {"this_property": ["r²SCAN+rVV10 relaxation in a fixed cell, 9 runs (74 atoms, 72 k-points): from 16 s (1 step) to 3.0 min (10 steps) on 16 vCPUs, summing to 18 min.", "r²SCAN+rVV10 single point with band energies, 3 runs (74 atoms, 18 k-points, bands at 46 k-points): 49 to 52 s each on 16 vCPUs (Intel Xeon), summing to 2.5 min.", "Together these used 5.5 vCPU-hours."]}}